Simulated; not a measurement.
{"formula": "Mn3(PO4)2", "space_group": "P2_1/c", "property": "relaxed structure and formation energy", "method": {"name": "r²SCAN+U (U = 1.7 eV on Mn)", "program": "dft", "known_error": "On oxides and halides with a U in our tests, it missed measured formation enthalpies by 0.03 eV per atom and volumes by 1% on average. Its competing phases and elements may have used any of our builds. Put on one zero, their energies agreed within 0.13 meV per atom in nine of ten, but about one magnetic run in fifty ended in another state."}, "notes": ["A learned potential took the relaxation's first steps, and DFT finished it. No distortion of lower symmetry was looked for, except any that an order of spins or orbitals brings, so the crystal may be unstable against one.", "The hull is built from a list of measured and predicted phases of these elements, in the same method. Most of those were relaxed by a learned potential and then loosely by DFT, which in a few left the potential's cell as it was.", "The energies of the metals with a U, and of O₂, F₂ and Cl₂, each have a shift that is fitted to measured formation enthalpies.", "A label such as Mn1 counts that element's sites, in the structure's order.", "A crystal with this formula and space group has been made, but this one began from another, predicted structure, and needn't have the same arrangement of atoms.", "The formation energy is relative to Mn's fitted energy, black P (measured enthalpies usually start from red P or else from white P, which lies higher) and O₂'s fitted energy.", "The relaxed crystal is itself among the listed phases, one from the Materials Project.", "In our tests on oxides of divalent Mn or Ni, the gap in r²SCAN with a U was mostly too narrow, by up to 1.8 eV.", "r²SCAN+U can choose the wrong magnetic order, or give one to a crystal that really has none."], "values": {"formation_energy_eV_per_atom": -2.43, "energy_above_hull_meV_per_atom": 0, "band_gap_eV": 3.62, "gap_is_direct": false, "least_direct_gap_eV": 3.83, "density_g_per_cm3": 3.67, "volume_Å3_per_atom": 12.35, "magnetic_order": "antiferromagnetic", "kind_of_order_is_decided_in_this_method": true, "net_moment_μB_per_formula_unit": 0.0, "dimensions_of_bonding": 3, "is_polar": false, "nearest_neighbours_Å": {"P–O": 1.53, "Mn–O": 2.1}, "neighbours": {"Mn1 and Mn2": "6 O at 2.10 to 2.41 Å", "P": "4 O (1 at 1.53, 2 at 1.54 and 1 at 1.58 Å)", "O1": "1 P at 1.58 Å and 3 Mn (1 at 2.20, 1 at 2.21 and 1 at 2.41 Å)", "O2, O3 and O4": "1 P at 1.53 to 1.54 Å and 2 Mn at 2.10 to 2.24 Å"}, "shortest_distances_of_other_pairs_Å": {"Mn–Mn": 3.43}, "lowest_mixture_of_other_formulas": [{"formula": "Mn4O(PO4)2", "space_group": "P2_1/c", "share_of_atoms": 0.577, "formation_energy_eV_per_atom": -2.37, "structure_is_from": "the Materials Project"}, {"formula": "Mn2P2O7", "space_group": "C2/m", "share_of_atoms": 0.423, "formation_energy_eV_per_atom": -2.459}], "energy_above_that_mixture_meV_per_atom": -23}, "measured": ["Measured on Mn3(PO4)2 (phase not stated): density 3.798 g/cm³ (X-ray cell).", "Measured on Mn3(PO4)2 (phase not stated): formation enthalpy -736 kcal/mol (298 K).", "Measured on Mn3(PO4)2 (phase not stated): formation enthalpy -3116.7 kJ/mol (298 K, crystalline).", "Measured on Mn3(PO4)2 (phase not stated): formation enthalpy -771 kcal/mol (298 K, precipitated).", "Measured: volume 12.00 Å³/atom (diffraction)."], "structure": {"cell": {"a": 6.191, "b": 4.895, "c": 10.6, "beta": 90.6}, "sites": [["Mn", "2a", 0, 0, 0], ["Mn", "4e", 0.2658, 0.0134, 0.7174], ["P", "4e", 0.239, 0.5684, 0.8987], ["O", "4e", 0.0364, 0.7167, 0.8387], ["O", "4e", 0.22, 0.2431, 0.3925], ["O", "4e", 0.2476, 0.6757, 0.0352], ["O", "4e", 0.4274, 0.6748, 0.8192]], "relaxed_in": "r²SCAN+U (U = 1.7 eV on Mn)", "before_relaxation": {"source": "a calculated one from the Materials Project", "space_group": "P2_1/c", "cell": {"a": 6.166, "b": 4.878, "c": 10.55, "beta": 90.74}, "sites": [["Mn", "2a", 0, 0, 0], ["Mn", "4e", 0.2656, 0.0131, 0.718], ["P", "4e", 0.2395, 0.5677, 0.899], ["O", "4e", 0.0363, 0.7161, 0.8386], ["O", "4e", 0.22, 0.2442, 0.3929], ["O", "4e", 0.2481, 0.6754, 0.0358], ["O", "4e", 0.4281, 0.6739, 0.8193]]}}, "notes_on_the_results": {"notes": ["Through its 6 O, Mn1 shares edges with 2 Mn and 2 P, and corners with 4 Mn (Mn–O–Mn 114 to 119°) and 2 P. Through its 6 O, Mn2 shares edges with 1 Mn and 1 P, and corners with 6 Mn (Mn–O–Mn 114 to 129°) and 4 P. Through its 4 O, P shares edges with 2 Mn, and corners with 5 Mn.", "Another structure of this formula, a measured one (COD 1535059) in space group P2_1/c too, lies 1 meV per atom below the crystal, which counts as a tie, and its volume is about 2% smaller.", "Occupations of the d shells' natural orbitals, out of 1 for each spin, with U = 1.7 eV on Mn: Mn1, majority 1.00 × 2, 0.99 × 3 and minority 0.09, 0.08, 0.03, 0.02 × 2; Mn2, majority 1.00 × 2, 0.99 × 3 and minority 0.08, 0.07, 0.03 × 2, 0.02.", "The band gap is indirect, from the zone-boundary point k = (0.5, 0.5, 0) to Γ. The least direct gap lies at Γ. Here k is in the reciprocal axes of the conventional cell."]}, "run_times": {"relaxation_and_ground_state": ["The learned potential PET-OMat, first guess at the structure, which DFT may not use (26 atoms): 9 s on 4 vCPUs (AMD EPYC).", "r²SCAN+U single point, 19 runs (spin-polarised): from 4 s (26 atoms, 24 k-points, light settings) to 55 s (26 atoms, 120 k-points) on 16 vCPUs, summing to 4.8 min.", "r²SCAN+U single point, 5 runs (26 atoms, 24 k-points, spin-polarised, light settings): 10 to 19 s each on 4 vCPUs (AMD EPYC), summing to 70 s.", "r²SCAN+U relaxation (26 atoms, 36 k-points, spin-polarised, 5 steps): 24 s on 16 vCPUs (Intel Xeon).", "r²SCAN+U single point with band energies, 2 runs (26 atoms, 120 k-points, spin-polarised): 63 s (bands at 29 k-points) and 74 s (bands at 131 k-points) on 16 vCPUs (Intel Xeon).", "Together these used 2.1 vCPU-hours."]}}